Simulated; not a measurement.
{"formula": "Cu2SnF8", "space_group": "C2/m", "property": "refractive index and optical absorption", "method": {"name": "r²SCAN by independent particles, moved to HSE06's gap, without excitons, local fields, phonons or spin–orbit coupling", "program": "dft", "known_error": "We have no test on magnets, and in our tests on 54 other crystals with direct gaps over 1.2 eV, it missed the refractive index measured below the gap by 3% on average."}, "notes": ["The onsets share the error of HSE06's gap. In our tests on 44 magnetic insulators of 3d metals, HSE06 missed the measured gap, mostly an edge of absorption, by 0.7 eV on average, and was usually too wide.", "The remaining notes are on the crystal's structure and ground state.", "r²SCAN can choose the wrong magnetic order, or give one to a crystal that really has none."], "caution": "Some of these results are doubtful; see the notes after them.", "values": {"refractive_index_at_long_wavelengths": 1.52, "electronic_permittivity": 2.3, "refractive_index_at_589_nm": 1.53, "refractive_index_at_589_nm_by_polarisation": {"perpendicular to the ab plane": 1.52, "along b": 1.53, "along a": 1.55}, "birefringence_at_long_wavelengths": 0.034, "birefringence_at_589_nm": 0.029, "abbe_number": 46, "onset_of_direct_absorption_at_1_per_μm_eV": 4.41, "onset_above_band_gap_eV": 0.4, "onset_of_direct_absorption_at_10_per_μm_eV": 4.46, "direct_absorption_at_589_nm_per_μm": 0, "efficiency_of_an_ideal_solar_cell_0.5_μm_thick_by_direct_absorption_percent": 0.0}, "structure": {"cell": {"a": 8.856, "b": 6.785, "c": 4.556, "beta": 92.6}, "sites": [["Cu", "4i", 0.3836, 0, 0.7397], ["Sn", "2a", 0, 0, 0], ["F", "4i", 0.1692, 0, 0.7283], ["F", "4i", 0.4079, 0, 0.2524], ["F", "8j", 0.1105, 0.2051, 0.2284]], "relaxed_in": "r²SCAN", "starting_structure": "a calculated one from the Alexandria database"}, "ground_state": {"method": "r²SCAN", "program": "dft", "energy_above_hull_meV_per_atom": 49, "magnetic_order": "antiferromagnetic"}, "notes_on_the_results": {"notes": ["Every transition is moved up by 3.16 eV, which makes the least direct gap 4.41 eV, as in HSE06. The band gap in HSE06 is 4.01 eV, and without phonons nothing is absorbed between the two.", "The transition across r²SCAN's least direct gap is weak: its Kane energy 2|p|²/m is 0.01 eV, as a mean over polarisations. That is summed over the 2 transitions within about 0.03 eV of the lowest. No transition at that point up to 3.0 eV higher has a mean Kane energy of 1 eV. But absorption is strong just above that gap, so the transition across the least direct gap doesn't describe the edge.", "Some polarisation reaches 1 per μm at 4.41 eV, and at 4.54 eV all of them do, a spread of 0.13 eV. The first polarisation lies along c and the last along a, 85° apart.", "Up to 11 eV, the mean ε₂, smoothed, has peaks of 0.82 at 4.6 eV, 0.36 at 6.0 eV and 1.5 at 8.5 eV.", "The shift exceeds the gap that it corrects, so the strength of the absorption near the edge is uncertain. Where that absorption is strong, the index is uncertain too, even at long wavelengths. In a magnet one shift for all transitions is crude, and those within an ion's own shell, which colour many such crystals, are missing.", "The remaining notes are on the crystal's structure and ground state.", "Without a U, the gap in r²SCAN of a compound with moments on an open d shell can be several times too narrow."]}, "run_times": {"this_property": ["HSE06 single point with band energies, 2 runs (22 atoms, 30 k-points, spin-polarised): 41 s (bands at 1 k-point) and 64 s (bands at 7 k-points) on 16 vCPUs (AMD EPYC).", "r²SCAN single point with independent-particle optics, 2 runs (22 atoms, 144 k-points, spin-polarised): 38 s (1 k-point for the optics, 28 empty bands) and 11 min (62 empty bands) on 16 vCPUs (AMD EPYC).", "Together these used 3.5 vCPU-hours."]}}